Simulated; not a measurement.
{"material": "Mo(110) on Ti-ended Ti₃AlC₂(0001) (312 MAX structure)", "family": "metal films on conducting carbides and nitrides", "design": {"metal": "Mo(110)", "substrate": "Ti3AlC2(0001):Ti"}, "interface": "Mo(110) on Ti-ended Ti₃AlC₂(0001) (312 MAX structure)", "metal_structure": "bcc", "model": "A clean film on a clean face, at 0 K. It is strained to a common cell with at least six of its atoms to a layer, and never to a smaller one or a multiple of that, even where the two lattices match, so it usually meets the face at many different sites. The work of adhesion is the work to part them, or twice the metal's surface energy if that is less. The contact angle follows from it by the Young–Dupré equation.", "method": "r²SCAN+rVV10 with PAW at 450 eV, in the DFT code. The learned potential PET-MAD searched for the face's reconstruction and the film's placing, and DFT relaxed the lowest that it found, with the ceramic's lower half held and the film's outer layers rigid. There is no dipole correction. Each material's crystal and surface energy, and an insulator's band edges, were calculated once beforehand, and aren't among this design's timed runs.", "check_against_measurements": {"summary": "The work of adhesion was compared with published wetting, mostly read at second hand (Samsonov 1980, Xiao 1996, Nicholas 1998, Frage 2002, and others). Nearly all is of liquid drops, whose works were divided by 0.78, the median ratio of the liquids' measured tensions to the calculated surface energies. Only six pairs on these crystals were scored, too few for a verdict. Changes between Ag, Cu, Co and Ni on TiN were 0.89 J/m² off, against 1.68 for predicting none. The one change of substrate was 2.7 J/m² off, against a single doubtful angle for Co on ZrN, so the least change is supported only for a change of metal. On TiN and TiC, Ag, Cu, Co and Sn came out 0.5 to 1.2 J/m² too high. Pairs that reacted in the laboratory or were disputed were left out, though some are allowed here, such as Co on TiC. The angle was not scored, and the height is unchecked. Those six are all on the rock salt structure. Two that were found later, Cu on Mo₂C and Ag on Ti₂SnC, were missed by 0.1 and 0.2 J/m². The second was calculated to wet fully, so its value is just twice silver's surface energy. The other structures are unchecked, as are films of Sb, Bi and compounds.", "properties": {"work of adhesion": {"bar": "missed, with an error in a change of 1.30 J/m² where at most 0.45 was allowed, on 4 independent changes where 8 were needed", "least_change_taken_as_resolved": "1.5 J/m²"}}}, "warnings": ["This face's ending names its highest atoms, or an ionic crystal's highest cation, which needn't make up its whole outer plane."], "work_of_adhesion_J_per_m2": 4.87, "work_to_part_J_per_m2": 4.87, "work_to_part_before_sides_relax_J_per_m2": 5.03, "work_to_part_by_PET_MAD_J_per_m2": 4.57, "contact_angle_degrees": 64, "metal_surface_energy_J_per_m2": 3.37, "ceramic_surface_energy_mean_of_both_faces_J_per_m2": 2.29, "first_layer_above_highest_ceramic_atom_angstrom": 2.46, "first_layer_to_nearest_ceramic_atom": {"Mo–Ti": {"least_angstrom": 2.62, "mean_angstrom": 2.77}, "Mo–C": {"least_angstrom": 3.62, "mean_angstrom": 3.74}, "Mo–Al": {"least_angstrom": 9.5, "mean_angstrom": 9.59}}, "in_the_top_angstrom_of_a_cell_of_the_bare_face": "1 Ti", "area_angstrom2": 40.6, "film_principal_strains": [-0.0052, -0.0253], "angle_as_laid_between_film_shortest_in_plane_bond_and_face_shortest_repeat_degrees": 19.1, "k_mesh": [5, 3, 1], "crystals": ["Ti₃AlC₂ is indexed in P63/mmc, with a = 3.064 Å, c = 18.600 Å, as DFT relaxed it. It started from the Materials Project's entry mp-3747, which PET-MAD relaxed first."], "structure_relaxed_by_PET_MAD": {"cell_angstrom": [[4.596, -2.653, 0.0], [1.532, 7.96, 0.0], [0.0, 0.0, 36.572]], "elements": ["Ti", "Ti", "Ti", "Ti", "Ti", "C", "C", "C", "C", "C", "Ti", "Ti", "Ti", "Ti", "Ti", "C", "C", "C", "C", "C", "Ti", "Ti", "Ti", "Ti", "Ti", "Al", "Al", "Al", "Al", "Al", "Ti", "Ti", "Ti", "Ti", "Ti", "C", "C", "C", "C", "C", "Ti", "Ti", "Ti", "Ti", "Ti", "C", "C", "C", "C", "C", "Ti", "Ti", "Ti", "Ti", "Ti", "Al", "Al", "Al", "Al", "Al", "Mo", "Mo", "Mo", "Mo", "Mo", "Mo", "Mo", "Mo", "Mo", "Mo", "Mo", "Mo", "Mo", "Mo", "Mo", "Mo", "Mo", "Mo", "Mo", "Mo", "Mo", "Mo", "Mo", "Mo"], "positions_angstrom": [[4.585, 0.928, 21.822], [3.128, -1.768, 21.817], [1.52, 0.853, 21.864], [2.999, 3.508, 21.808], [1.557, 6.212, 21.834], [1.522, 4.437, 20.713], [4.612, -0.87, 20.727], [3.043, 1.762, 20.713], [4.588, 4.408, 20.756], [1.556, -0.896, 20.725], [3.073, 5.304, 19.435], [1.525, 2.651, 19.435], [4.592, 2.661, 19.434], [0.003, -0.005, 19.444], [3.065, 0.001, 19.433], [4.594, 0.884, 18.128], [3.067, -1.772, 18.135], [1.531, 0.882, 18.134], [3.063, 3.537, 18.129], [1.533, 6.19, 18.136], [1.53, 4.422, 17.052], [4.595, -0.888, 17.052], [3.062, 1.768, 17.05], [4.597, 4.422, 17.052], [1.53, -0.887, 17.055], [3.062, 5.309, 14.766], [1.53, 2.654, 14.766], [4.595, 2.655, 14.766], [-0.001, 0.0, 14.766], [3.061, 0.0, 14.766], [1.532, 4.422, 12.473], [4.596, -0.884, 12.473], [3.064, 1.769, 12.473], [4.596, 4.422, 12.473], [1.532, -0.884, 12.473], [4.596, 0.884, 11.401], [4.596, 6.191, 11.401], [1.532, 0.884, 11.401], [3.064, 3.538, 11.401], [1.532, 6.191, 11.401], [3.064, 5.307, 10.104], [1.532, 2.653, 10.104], [4.596, 2.653, 10.104], [4.596, -2.653, 10.104], [3.064, 0.0, 10.104], [1.532, 4.422, 8.824], [4.596, -0.884, 8.824], [3.064, 1.769, 8.824], [4.596, 4.422, 8.824], [1.532, -0.884, 8.824], [4.596, 0.884, 7.735], [4.596, 6.191, 7.735], [1.532, 0.884, 7.735], [3.064, 3.538, 7.735], [1.532, 6.191, 7.735], [3.064, 5.307, 5.5], [1.532, 2.653, 5.5], [4.596, 2.653, 5.5], [6.128, 5.307, 5.5], [3.064, -0.0, 5.5], [6.27, 5.148, 24.306], [5.781, 2.389, 24.327], [6.846, 7.734, 24.29], [8.511, 3.802, 24.359], [8.167, 1.151, 24.362], [9.131, 6.409, 24.299], [7.704, 5.789, 26.569], [7.184, 3.131, 26.576], [6.696, 0.449, 26.591], [5.408, 7.086, 26.592], [4.898, 4.432, 26.567], [4.398, 1.754, 26.553], [6.303, 5.101, 28.849], [5.792, 2.448, 28.849], [6.814, 7.754, 28.849], [8.601, 3.774, 28.849], [8.09, 1.121, 28.849], [9.111, 6.428, 28.849], [7.707, 5.764, 31.072], [7.196, 3.111, 31.072], [6.686, 0.457, 31.072], [5.409, 7.091, 31.072], [4.899, 4.438, 31.072], [4.388, 1.784, 31.072]]}, "structure_relaxed_by_DFT": {"cell_angstrom": [[4.596, -2.653, 0.0], [1.532, 7.96, 0.0], [0.0, 0.0, 36.572]], "elements": ["Ti", "Ti", "Ti", "Ti", "Ti", "C", "C", "C", "C", "C", "Ti", "Ti", "Ti", "Ti", "Ti", "C", "C", "C", "C", "C", "Ti", "Ti", "Ti", "Ti", "Ti", "Al", "Al", "Al", "Al", "Al", "Ti", "Ti", "Ti", "Ti", "Ti", "C", "C", "C", "C", "C", "Ti", "Ti", "Ti", "Ti", "Ti", "C", "C", "C", "C", "C", "Ti", "Ti", "Ti", "Ti", "Ti", "Al", "Al", "Al", "Al", "Al", "Mo", "Mo", "Mo", "Mo", "Mo", "Mo", "Mo", "Mo", "Mo", "Mo", "Mo", "Mo", "Mo", "Mo", "Mo", "Mo", "Mo", "Mo", "Mo", "Mo", "Mo", "Mo", "Mo", "Mo"], "positions_angstrom": [[4.568, 0.903, 21.781], [3.111, -1.785, 21.781], [1.514, 0.844, 21.818], [2.981, 3.499, 21.789], [1.537, 6.204, 21.795], [1.507, 4.429, 20.691], [4.596, -0.888, 20.693], [3.037, 1.755, 20.686], [4.574, 4.402, 20.714], [1.542, -0.906, 20.694], [3.059, 5.295, 19.418], [1.513, 2.639, 19.411], [4.58, 2.651, 19.414], [-0.006, -0.013, 19.413], [3.052, -0.01, 19.41], [4.584, 0.877, 18.116], [3.056, -1.781, 18.12], [1.521, 0.875, 18.121], [3.052, 3.531, 18.116], [1.521, 6.182, 18.124], [1.522, 4.415, 17.042], [4.585, -0.894, 17.039], [3.053, 1.76, 17.04], [4.588, 4.414, 17.042], [1.523, -0.894, 17.042], [3.062, 5.303, 14.76], [1.528, 2.652, 14.759], [4.594, 2.652, 14.759], [-0.004, -0.005, 14.76], [3.06, -0.004, 14.759], [1.532, 4.422, 12.473], [4.596, -0.884, 12.473], [3.064, 1.769, 12.473], [4.596, 4.422, 12.473], [1.532, -0.884, 12.473], [4.596, 0.884, 11.401], [4.596, 6.191, 11.401], [1.532, 0.884, 11.401], [3.064, 3.538, 11.401], [1.532, 6.191, 11.401], [3.064, 5.307, 10.104], [1.532, 2.653, 10.104], [4.596, 2.653, 10.104], [4.596, -2.653, 10.104], [3.064, 0.0, 10.104], [1.532, 4.422, 8.824], [4.596, -0.884, 8.824], [3.064, 1.769, 8.824], [4.596, 4.422, 8.824], [1.532, -0.884, 8.824], [4.596, 0.884, 7.735], [4.596, 6.191, 7.735], [1.532, 0.884, 7.735], [3.064, 3.538, 7.735], [1.532, 6.191, 7.735], [3.064, 5.307, 5.5], [1.532, 2.653, 5.5], [4.596, 2.653, 5.5], [6.128, 5.307, 5.5], [3.064, -0.0, 5.5], [6.272, 5.167, 24.256], [5.826, 2.404, 24.282], [6.872, 7.758, 24.239], [8.543, 3.829, 24.313], [8.195, 1.146, 24.316], [9.148, 6.433, 24.251], [7.718, 5.796, 26.521], [7.209, 3.14, 26.528], [6.711, 0.462, 26.536], [5.421, 7.109, 26.543], [4.907, 4.447, 26.522], [4.416, 1.784, 26.514], [6.317, 5.115, 28.779], [5.806, 2.462, 28.779], [6.828, 7.769, 28.779], [8.615, 3.788, 28.779], [8.104, 1.135, 28.779], [9.126, 6.442, 28.779], [7.721, 5.778, 31.001], [7.211, 3.125, 31.001], [6.7, 0.472, 31.001], [5.423, 7.105, 31.001], [4.913, 4.452, 31.001], [4.402, 1.798, 31.001]]}, "notes_on_the_results": {"warnings": ["The ceramic itself would cleave for less than the work of adhesion, at 4.58 J/m²."]}, "run_times": ["search of a film's placings with PET-MAD (84 atoms): 53 s on 16 vCPUs (AMD EPYC).", "r²SCAN+rVV10 relaxation of a slab, 5 runs (24 to 84 atoms): 51 to 193 s each on 16 vCPUs (AMD EPYC, Intel Xeon)."]}